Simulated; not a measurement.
{"formula": "NaBeBO3", "space_group": "P-1", "property": "band gap", "method": {"name": "HSE06, without phonons or spin–orbit coupling, but for the values that name the coupling", "program": "dft"}, "notes": ["Coordinates of k are in the reciprocal axes of the conventional cell."], "structure": {"cell": {"a": 4.684, "b": 4.795, "c": 6.126, "alpha": 95.76, "beta": 99.69, "gamma": 118.33}, "sites": [["Na", "2i", 0.1912, 0.3957, 0.1334], ["Be", "2i", 0.009, 0.1762, 0.6474], ["B", "2i", 0.3957, 0.8435, 0.7257], ["O", "2i", 0.1529, 0.9164, 0.6295], ["O", "2i", 0.2719, 0.9259, 0.2093], ["O", "2i", 0.2928, 0.5368, 0.7587]], "relaxed_in": "r²SCAN", "starting_structure": "a calculated one from the Alexandria database"}, "values": {"band_gap_eV": 6.65, "gap_type": "indirect", "valence_top_at": "zone-boundary point k = (0, 0, 0.5)", "conduction_bottom_at": "Γ", "least_direct_gap_eV": 6.73, "least_direct_gap_at": "Γ", "band_gap_with_spin_orbit_eV": 6.65}, "ground_state": {"method": "r²SCAN", "program": "dft", "energy_above_hull_meV_per_atom": 31, "band_gap_eV": 5.43, "magnetic_order": "none"}, "notes_on_the_results": {"notes": ["Spin–orbit coupling doesn't change the gap in r²SCAN on this structure, and so is taken not to change HSE06's."], "on_the_method": {"known_error": "In our tests on 19 crystals other than halides to which it gave over 6 eV, HSE06 missed the measured gap, mostly an edge of absorption, by 0.65 eV on average, and was usually too narrow."}}, "run_times": {"this_property": ["HSE06 single point with band energies (12 atoms, 48 k-points, bands at 4 k-points): 11 s on 16 vCPUs (Intel Xeon).", "r²SCAN+SOC single point with band energies (12 atoms, 90 k-points, with a search for the band edges over many further k-points): 7 s on 16 vCPUs (Intel Xeon).", "Together these used 4.8 vCPU-minutes.", "Of these, the runs added for a study of the band edges with spin–orbit coupling (methods run: r²SCAN+SOC) used 1.9 vCPU-minutes.", "A calculation may also rest on runs that weren't added for it."]}}